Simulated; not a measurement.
{"formula": "Sr2RhIr3Si4", "space_group": "P-4m2", "property": "relaxed structure and formation energy", "method": {"name": "r²SCAN", "program": "dft", "known_error": "On alloys and other crystals with few anions or none in our tests, it missed measured formation enthalpies by 0.05 eV per atom and volumes by 1.5% on average. Its competing phases and elements may have used any of our builds. Put on one zero, their energies agreed within 0.13 meV per atom in nine of ten, but about one magnetic run in fifty ended in another state."}, "notes": ["A learned potential took the relaxation's first steps, and DFT finished it. No distortion of lower symmetry was looked for, except any that an order of spins or orbitals brings, so the crystal may be unstable against one.", "The values with spin–orbit coupling rest on a further run, with no atom moved. All the others leave it out.", "The hull is built from a list of measured and predicted phases of these elements, in the same method. Most of those were relaxed by a learned potential and then loosely by DFT, which in a few left the potential's cell as it was.", "In our tests the cohesive energies of 22 transition metals missed by 0.4 eV per atom on average, and a compound carries its elements' errors in proportion.", "The states at the Fermi level are averaged over about 0.1 eV.", "A label such as Ir1 counts that element's sites, in the structure's order.", "The formation energy is relative to fcc Sr (ferromagnetic in r²SCAN, unlike the real metal; the moments lower that metal by about 8 meV per Sr atom), fcc Rh, fcc Ir and diamond Si.", "Our list of phases has no other structure of this formula, so none was compared."], "structure": {"cell": {"a": 4.183, "c": 10.057}, "sites": [["Sr", "2g", 0, 0.5, 0.252], ["Rh", "1a", 0, 0, 0], ["Ir", "1b", 0.5, 0.5, 0], ["Ir", "2g", 0, 0.5, 0.6246], ["Si", "1c", 0.5, 0.5, 0.5], ["Si", "1d", 0, 0, 0.5], ["Si", "2g", 0, 0.5, 0.8779]], "relaxed_in": "r²SCAN", "before_relaxation": {"source": "a calculated one from the Alexandria database", "space_group": "P-4m2", "cell": {"a": 4.229, "c": 10.022}, "sites": [["Sr", "2g", 0, 0.5, 0.2525], ["Rh", "1a", 0, 0, 0], ["Ir", "1b", 0.5, 0.5, 0], ["Ir", "2g", 0, 0.5, 0.6241], ["Si", "1c", 0.5, 0.5, 0.5], ["Si", "1d", 0, 0, 0.5], ["Si", "2g", 0, 0.5, 0.8766]]}}, "values": {"formation_energy_eV_per_atom": -0.895, "energy_above_hull_meV_per_atom": 73, "cohesive_energy_eV_per_atom": 5.8, "band_gap_eV": 0.0, "states_at_fermi_level_per_eV_per_atom": 0.42, "unenhanced_sommerfeld_coefficient_mJ_per_K2_per_mol_of_atoms": 0.98, "density_g_per_cm3": 9.13, "volume_Å3_per_atom": 17.6, "magnetic_order": "none", "formation_energy_with_spin_orbit_eV_per_atom": -0.885, "band_gap_with_spin_orbit_eV": 0.0, "states_at_fermi_level_with_spin_orbit_per_eV_per_atom": 0.45, "dimensions_of_bonding": 3, "is_polar": false, "nearest_neighbours_Å": {"Ir–Si": 2.43, "Rh–Si": 2.43, "Sr–Ir": 3.21}, "neighbours": {"Sr": "6 Ir (4 at 3.21 and 2 at 3.29 Å), 8 Si (4 at 3.23 and 4 at 3.26 Å) and 2 Rh at 3.29 Å [1 more Si at 3.76 Å]", "Rh": "4 Si at 2.43 Å, 4 Ir at 2.96 Å and 4 Sr at 3.29 Å", "Ir1": "4 Si at 2.43 Å, 4 Rh at 2.96 Å and 4 Sr at 3.29 Å", "Ir2": "5 Si (4 at 2.44 and 1 at 2.55 Å) and 4 Sr at 3.21 Å", "Si1 and Si2": "4 Ir at 2.44 Å, 4 Si at 2.96 Å and 4 Sr at 3.26 Å", "Si3": "2 Rh at 2.43 Å, 3 Ir (2 at 2.43 and 1 at 2.55 Å) and 4 Sr at 3.23 Å [1 more Sr at 3.76 Å]"}, "shortest_distances_of_other_pairs_Å": {"Ir–Ir": 3.88}, "lowest_mixture_of_other_formulas": [{"formula": "SrIr2Si2", "space_group": "I4/mmm", "share_of_atoms": 0.5, "formation_energy_eV_per_atom": -0.959, "structure_is_by_analogy": true}, {"formula": "SrRhIrSi2", "space_group": "I-4m2", "share_of_atoms": 0.5, "formation_energy_eV_per_atom": -0.977, "structure_is_from": "OQMD"}], "energy_above_that_mixture_meV_per_atom": 73}, "notes_on_the_results": {"notes": ["No lower state came from starting with parallel or opposed spins."]}, "run_times": {"relaxation_and_ground_state": ["The learned potential PET-MAD, first guess at the structure, which DFT may not use (10 atoms): 10 s on 4 vCPUs (AMD EPYC).", "r²SCAN single point, 10 runs: from 13 s (10 atoms, 216 k-points, light settings) to 48 s (20 atoms, 98 k-points, spin-polarised, light settings) on 4 vCPUs (AMD EPYC), summing to 4.3 min.", "r²SCAN single point, 2 runs (20 atoms, 108 k-points, spin-polarised, light settings): 22 to 23 s each on 16 vCPUs (AMD EPYC).", "r²SCAN relaxation (10 atoms, 256 k-points, 5 steps): 13 s on 16 vCPUs (AMD EPYC).", "r²SCAN single point with band energies (10 atoms, 256 k-points, bands at 126 k-points): 13 s on 16 vCPUs (AMD EPYC).", "r²SCAN single point with density of states (10 atoms, 147 k-points, 1,176-point k-mesh for the density of states): 22 s on 4 vCPUs (AMD EPYC).", "r²SCAN+SOC single point with density of states (10 atoms, 147 k-points, 1,176-point k-mesh for the density of states): 33 s on 16 vCPUs (AMD EPYC).", "Together these used 47 vCPU-minutes."]}}